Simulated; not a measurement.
{"defect": "a vacancy of O", "passivant": "2 F", "place": "1.2 Å into the amorphous Al₂O₃ from interface 1, bixbyite In₂O₃(001) under amorphous Al₂O₃", "stack": "amorphous Al₂O₃ on bixbyite In₂O₃(001)", "series": ["the passivants of one O vacancy (at O193, a vacancy of O) in a stack of amorphous Al₂O₃ on bixbyite In₂O₃(001), by the passivant", "2 F at the O vacancy of amorphous Al₂O₃ in a stack of amorphous Al₂O₃ on bixbyite In₂O₃(001), by its depth at interface 1, bixbyite In₂O₃(001) under amorphous Al₂O₃"], "model": "The clean cell has 230 atoms and is 10.2 × 10.2 Å in the plane. It repeats 15 Å of bixbyite In₂O₃ and 12 Å of amorphous Al₂O₃, with no vacuum. The periodic stack has 15 Å of bixbyite In₂O₃(001), at its own lattice, and 12 Å of amorphous Al₂O₃, with two abrupt interfaces and no hydrogen. The glass was melted and quenched between the crystal's faces, with springs to keep the crystal whole, on the learned potential NEP89, and then annealed on the learned potential PET-MAD, while a restraint kept the layers from polarising along the normal. This one was chosen from 8 that r²SCAN relaxed, by their energies, gaps, built-in fields and odd coordinations. r²SCAN aged it by keeping whichever of 140 local disturbances lowered it, and relaxed its atoms and its period. It is one model of many possible local structures. The disorder of so small a cell leaves a built-in field of about 0.5 V/nm in the film, in HSE06, which shifts its levels with depth.", "method": "Plane-wave PAW DFT in our DFT code, with waves that fade out about a cutoff of 510 eV and end at 561, the one k-point (¼, ¼, ¼) and 0.01 eV of Gaussian smearing. The meta-GGA r²SCAN and the screened hybrid HSE06 each relaxed all the atoms, at a fixed lattice. The learned potential PET-MAD, which knows no charge, relaxed 48 starts of the bare defect and 102 with the passivant, and proposed their forms. Rough neutral single points, and then the relaxed states' orbitals, suggested which charges could be stable with the Fermi level between about -0.2 and 4.2 eV on HSE06's scale below. No charge past ±4 was tried, nor past ±2 in a cell that differs from the clean one only by an O atom or an added H. r²SCAN relaxed the likeliest forms, and any that were built by rule, with the charge +2, +1 or 0 when bare and 0 with the passivant. In each charge that the bare defect or the passivated one held, it also relaxed any new form among the lowest two that another learned potential found from those forms and 32 or more distortions. For the bare and the passivated defect that search had two rounds, whose starts and forms are counted together, repeats included. The second had more and other distortions, and handed up to twice as many forms to r²SCAN. HSE06 relaxed the lowest of them, and further starts. Each charge's lowest state was then solved again with a free spin and a search for lower electronic states. A charge counts only if it stays at the defect, and its periodic images are removed by this study's own solution of Komsa and Pasquarello's model for layered dielectrics. The single points are only of the charges that HSE06 holds. So small a cell can't show a shallow level. A layer's band edges are calculated apart, in the same functional on a k-mesh, and lined up by the potential at its inner atoms. They are the bulk material's, and lack a thin layer's confinement, though a monolayer's are those of the lone sheet. A crystal's have r²SCAN's shift from spin–orbit coupling, which nothing else has, and a glass's lie in the tails of its bands. No energy has vibrations or temperature.", "known_errors": "Against 10 measured activation energies of H₂'s reaction with dangling bonds and of the H's loss, with zero-point terms, HSE06 was 0.35 eV off on average (16% of their size). That missed our marks, but beat predicting no change between like cases. The others' mean misses were: HISS 0.36 eV (17%), r²SCAN 0.39 eV (18%). At the Si and Ge of a channel, its barriers counted from H₂ in the gas were on average 0.33 eV too low (21%), and its energies to free an H atom 0.48 eV too high (18%). Some of the measured barriers count from H₂ dissolved in the oxide, which could move that first error by 0.1 eV (6%) either way. Those are all in Si, SiGe, SiC or SiO₂, and no other material's, passivant's or step's energy was checked. r²SCAN's anharmonic X–H stretches were on average 2.6% from 12 measured ones, some of them on free surfaces. That failed our check, as it did no better between like cases than predicting no change. Against 10 measured levels of dangling bonds at Si and SiC under SiO₂, HSE06 was 0.58 eV off on average (28% of the gap). That failed our check, as it did no better between like cases than predicting no change. On Si its +1/0 levels were on average 0.31 eV too low (28%), and its 0/−1 levels 0.13 eV too high (12%). On SiC those of a C adatom over a second-layer C, which may not be the measured centre, were 2.01 eV too high (62%). Against 46 measured levels of main-group defects in bulk crystals, placed in the middle of such stacks' channels, HSE06 gave a value for 43, and was 0.13 eV off on average (7% of the gap). That missed our marks, but beat predicting no change between like cases. Against 24 measured levels of transition metals placed likewise, HSE06 was 0.18 eV off on average (13% of the gap). That passed our check. Against 9 measured levels in insulators, which are less surely assigned, HSE06 gave a value for 7, and was 0.54 eV off on average (8% of the insulator's calculated gap), mostly too low. That missed our marks, but beat predicting no change between like cases. Against 36 measured valence offsets at insulators, HSE06 was 0.73 eV off on average (36% of their size), mostly too low. That missed our marks, but beat predicting no change between like cases. HSE06's isotropic hyperfine couplings were a median of 22% from 9 measured ones. That missed our marks, but beat predicting no change between like cases. A 4×4 k-mesh moved r²SCAN's formation energies of seven defects by up to 0.03 eV (about 1%) in a stack on Si that is 12 Å wide, and a Si vacancy's by 0.18 eV (about 5%) in one of 11 Å. The search for forms had one round unless the method says two, and it can miss a lower one, above all in a glass. After one round, a harder search put some charge over 0.1 eV lower in r²SCAN in 18 of 70 random defects, by 0.55 eV on average (19% of those formation energies) and up to 1.3. After two, a third round did so in 8 of 50 others, by 0.47 eV on average (23% of those formation energies) and up to 1.0. A state with fewer than two unpaired electrons had our DFT code's light search for lower electronic states, and its standard one lowered none of 180 such states. In 139 defects, VASP's r²SCAN levels on the same structures differed by 0.02 eV on average (0.8% of the first layer's HSE06 gap). In 73 cases drawn at random, a wider search from another seed found a passivated form over 0.1 eV lower in r²SCAN for 21, by up to 3.44 eV (74% of its binding energy). In 69 cases, VASP's r²SCAN binding energy on the same structures differed by 0.03 eV on average (0.5%).", "notes": ["The lone interstitial: In HSE06's charge −1 it brings the new bonds In3–O212, Al128–F231, Al133–O230, Al139–O204, Al155–O221 and Al164–F231. Charge +1 is lower in part of the gap, with holes in a new bond between two of the stack's anions beside the F.", "Bare: No vacancy was annealed. An ionic glass can close up around an ionised one, so charge +2 may reach lower forms, which would raise its levels. In two bulk cells of amorphous IGZO, anneals gained 0.5 to 0.9 eV, though much of that may have been the glass's own ageing.", "Bare: None of the other charges that were tried gave HSE06 a deep level in that range. This cell can't show a shallow level.", "Bare: The defect may have further levels in its own layer's wider gap, since a charge whose orbital lies in the bands of bixbyite In₂O₃ can't be kept on it here.", "With the passivant: No other charge was run, as no form had an orbital at the defect that could take one in that range. This cell can't show a shallow level.", "With the passivant: The defect may have further levels in its own layer's wider gap, since a charge whose orbital lies in the bands of bixbyite In₂O₃ can't be kept on it here."], "conventions": "Edges, levels and orbitals count from each functional's own valence edge of bixbyite In₂O₃, where that layer comes nearest to the bare defect, though a lone interstitial inside that layer counts from the edge at its own place. A built-in field makes that edge vary with depth, which moves any energy that changes the charge. A binding energy is what it takes to remove the passivant, and a reaction energy is negative where passivation gives energy off. An energy at an edge or at mid-gap has the Fermi level there in bixbyite In₂O₃, and each defect in its lowest held charge. Atoms keep their numbers in the clean stack, added ones follow those, and z runs across the layers. Each near atom is at its periodic image nearest the defect, so a bond may cross the cell's edge. An IAO charge is an atom's charge in our DFT code's intrinsic atomic orbitals.", "band_edges_eV": {"HSE06": {"bixbyite In₂O₃": {"valence": 0.0, "conduction": 2.6}, "amorphous Al₂O₃": {"valence": -0.12, "conduction": 5.31}}, "HISS": {"bixbyite In₂O₃": {"valence": 0.0, "conduction": 3.55}, "amorphous Al₂O₃": {"valence": -0.2, "conduction": 6.3}}, "TASK": {"bixbyite In₂O₃": {"valence": 0.0, "conduction": 2.67}, "amorphous Al₂O₃": {"valence": -0.07, "conduction": 6.04}}, "r²SCAN": {"bixbyite In₂O₃": {"valence": 0.0, "conduction": 1.67}, "amorphous Al₂O₃": {"valence": 0.0, "conduction": 4.37}}, "G₀W₀ from HSE06, in the bulk crystal, on HSE06's scale, with no like correction to the defect's levels": {"known_error": "G₀W₀'s edges aren't shown to be better than the hybrids'. It has no vertex terms or vibrations, its gap of Si is 1.41 eV, or 26% over the 1.12 measured at room temperature, and a start from r²SCAN made seven crystals' gaps 6 to 15% narrower.", "bixbyite In₂O₃": {"valence": -0.86, "conduction": 2.54}}}, "binding_energy_eV": {"against 2 free F atoms": {"at the valence edge": {"HSE06": 3.57, "HISS": 2.49, "r²SCAN": 5.96}, "at mid-gap": {"HSE06": 6.17, "HISS": 6.04, "r²SCAN": 7.63}, "at the conduction edge": {"HSE06": 8.77, "HISS": 9.58, "r²SCAN": 9.29}}, "against 2 separate atoms of interstitial F, as found at one place 5.2 Å into the amorphous Al₂O₃": {"at the valence edge, with that as the fluoride ion": {"HSE06": 1.73, "r²SCAN": 1.81}, "at mid-gap, with that as the fluoride ion": {"HSE06": 1.73, "r²SCAN": 1.81}, "at the conduction edge, with that as the fluoride ion": {"HSE06": 1.73, "r²SCAN": 1.81}, "at the valence edge, with that in its lowest charge, which in HSE06 is +1": {"r²SCAN": 1.81}}}, "reaction_energy_at_mid-gap_eV": {"exchanging atoms with F₂ molecules": {"HSE06": -4.62, "HISS": -4.74, "r²SCAN": -5.92}}, "effect on the gap of bixbyite In₂O₃": {"bare, it has the charge +2 across the gap, as a fixed charge or an ionised donor; with the passivant, it is neutral across the gap": ["HSE06", "HISS", "r²SCAN"]}, "lowest_held_charges_as_the_Fermi_level_rises_through_that_gap": {"bare": {"HSE06": ["+2"], "HISS": ["+2"], "TASK": ["+2"], "r²SCAN": ["+2"]}, "passivated": {"HSE06": ["0"], "HISS": ["0"], "r²SCAN": ["0"]}}, "charge_transition_levels_eV": {"bare": "No deep level was found.", "passivated": "No deep level was found."}, "agreement_of_the_functionals": {"spread_of_the_binding_energy_at_mid-gap": "1.59 eV, or 26% of HSE06's binding energy", "all_give_the_reaction_with_the_elements_one_sign": true, "all_give_one_effect_on_the_gap": true}, "bare_at_mid-gap_in_HSE06": [{"charge": "+2", "net_spin_moment_mu_B": 0, "atoms": [{"atom": "Al147", "bonds_angstrom": {"O119": 1.746, "O120": 1.763, "O114": 1.771, "O178": 1.807}, "bond_angles_degrees": [86.5, 89.1, 97.2, 116.0, 133.5, 141.2], "iao_charge": 1.37, "iao_charge_in_the_clean_stack": 1.31}, {"atom": "Al151", "bonds_angstrom": {"O115": 1.726, "O190": 1.728, "O172": 1.743, "O227": 1.792}, "bond_angles_degrees": [99.4, 102.4, 107.3, 111.3, 112.3, 122.3], "iao_charge": 1.32, "iao_charge_in_the_clean_stack": 1.31}, {"atom": "In48", "bonds_angstrom": {"O172": 2.057, "O100": 2.061, "O97": 2.105, "O114": 2.109, "O206": 2.377}, "iao_charge": 1.28, "iao_charge_in_the_clean_stack": 1.26}, {"atom": "In43", "bonds_angstrom": {"O103": 2.086, "O113": 2.127, "O219": 2.133, "O98": 2.134, "O85": 2.217}, "iao_charge": 1.27, "iao_charge_in_the_clean_stack": 1.26}, {"atom": "O114", "bonds_angstrom": {"Al147": 1.771, "Al143": 1.902, "In48": 2.109}, "bond_angles_degrees": [94.8, 104.4, 158.4], "iao_charge": -0.87, "iao_charge_in_the_clean_stack": -0.83}, {"atom": "O113", "bonds_angstrom": {"Al130": 1.751, "In43": 2.127, "In41": 2.155}, "bond_angles_degrees": [103.2, 104.9, 116.5], "iao_charge": -0.85, "iao_charge_in_the_clean_stack": -0.85}, {"atom": "Al143", "bonds_angstrom": {"O203": 1.805, "O206": 1.826, "O120": 1.831, "O114": 1.902, "O199": 1.908}, "iao_charge": 1.34, "iao_charge_in_the_clean_stack": 1.31}], "distances_across_the_defect_angstrom": {"Al151–In48": 3.27, "Al147–In48": 3.81, "Al147–Al151": 4.77}, "new_bonds_angstrom": {"Al143–O199": 1.91, "Al151–O227": 1.79}, "broken_bonds_angstrom": {"In43–O114": 3.52, "O113–Al143": 3.45}, "largest_move_of_a_host_atom_angstrom": {"within 5 Å": 1.15, "beyond": 0.46}, "included_correction_for_periodic_images_eV": 0.26}], "passivated_in_HSE06": [{"charge": "0", "net_spin_moment_mu_B": 0, "atoms": [{"atom": "F231", "bonds_angstrom": {"In45": 2.103, "In42": 2.382}, "bond_angles_degrees": [99.5], "iao_charge": -0.51}, {"atom": "F232", "bonds_angstrom": {"Al147": 1.739}, "iao_charge": -0.54}, {"atom": "Al147", "bonds_angstrom": {"F232": 1.739, "O119": 1.824, "O120": 1.826, "O178": 1.916, "O114": 1.955}, "iao_charge": 1.35, "iao_charge_in_the_clean_stack": 1.31}, {"atom": "Al151", "bonds_angstrom": {"O115": 1.727, "O190": 1.728, "O172": 1.752, "O227": 1.818}, "bond_angles_degrees": [95.5, 98.1, 108.9, 113.3, 114.0, 123.4], "iao_charge": 1.33, "iao_charge_in_the_clean_stack": 1.31}, {"atom": "In48", "bonds_angstrom": {"O172": 2.08, "O100": 2.116, "O97": 2.175, "O114": 2.181, "O206": 2.25}, "iao_charge": 1.28, "iao_charge_in_the_clean_stack": 1.26}, {"atom": "In45", "bonds_angstrom": {"F231": 2.103, "O104": 2.118, "O190": 2.141, "O97": 2.18, "O86": 2.183, "O118": 2.23}, "iao_charge": 1.31, "iao_charge_in_the_clean_stack": 1.28}, {"atom": "O194", "bonds_angstrom": {"Al121": 1.808, "Al127": 1.866, "In42": 2.237}, "bond_angles_degrees": [88.2, 97.5, 149.4], "iao_charge": -0.89, "iao_charge_in_the_clean_stack": -0.85}], "distances_across_the_defect_angstrom": {"Al151–In48": 3.29, "Al147–In48": 3.37, "Al147–Al151": 4.54}, "new_bonds_angstrom": {"In42–F231": 2.38, "In45–F231": 2.1, "In46–O117": 2.36, "Al127–O194": 1.87, "Al140–O216": 1.98, "Al147–F232": 1.74, "Al151–O227": 1.82}, "broken_bonds_angstrom": {"In45–O194": 3.3}, "largest_move_of_a_host_atom_angstrom": {"within 5 Å": 1.47, "beyond": 0.23}, "included_correction_for_periodic_images_eV": -0.01, "near_atoms_angstrom": {"F232": [-0.02, -0.65, 0.65], "Al147": [-1.46, 0.29, 0.9], "F231": [-0.03, 1.4, -1.08], "O114": [-2.15, -0.52, -0.75], "In48": [-0.65, -1.88, -1.55], "O190": [2.59, -0.58, -0.6], "O119": [-1.73, 2.06, 0.59], "In45": [1.73, 0.75, -2.04], "O188": [1.24, 2.17, 1.22], "O178": [-0.92, 0.91, 2.62], "Al138": [0.82, 1.32, 2.69], "Al151": [2.24, -2.18, -0.02], "O97": [0.41, -0.69, -3.03], "Al121": [-0.23, 3.14, 0.47], "O120": [-2.71, -0.8, 1.67], "O172": [0.98, -3.0, -0.92], "O115": [2.34, -2.18, 1.7], "O206": [-2.11, -3.13, -0.38], "O118": [3.28, 1.81, -0.85], "O194": [1.03, 3.68, -0.7], "Al127": [2.53, 3.07, 0.24], "O103": [-1.88, 1.75, -3.08], "In42": [-0.46, 3.37, -2.34], "O86": [0.91, 2.13, -3.52], "O104": [3.22, -0.17, -3.23], "O100": [-1.54, -2.91, -3.17], "O227": [3.63, -3.04, -0.83]}}], "higher_forms_with_the_passivant": {"charge 0": {"HSE06": [{"eV_higher": 0.03, "net_spin_moment_mu_B": 0, "new_bonds_angstrom": {"Al147–F231": 1.74, "Al151–O227": 1.87, "Al156–F232": 1.75}}], "r²SCAN": [{"eV_higher": 0.1, "net_spin_moment_mu_B": 0, "new_bonds_angstrom": {"Al147–F231": 1.74, "Al151–O227": 1.88, "Al156–F232": 1.77}}, {"eV_higher": 0.21, "net_spin_moment_mu_B": 0, "new_bonds_angstrom": {"In48–F231": 2.25, "Al138–F232": 1.96, "Al139–O204": 1.99, "Al147–F232": 1.77, "Al151–O227": 2.04, "Al151–F231": 1.86}, "broken_bonds_angstrom": {"Al128–O204": 2.87, "Al133–O196": 2.79}}, {"eV_higher": 0.5, "net_spin_moment_mu_B": 0, "new_bonds_angstrom": {"In40–F232": 2.26, "In43–F232": 2.21, "In48–F232": 2.23, "Al147–F231": 1.74, "Al151–O227": 1.84}}]}}, "run_times": ["r²SCAN relaxation in our DFT code, 50 runs (229 to 231 atoms): 60 to 1,258 s each on 16 vCPUs (AMD EPYC, AMD EPYC 9755, Intel Xeon, Intel Xeon 6975P-C).", "search of the defect's forms with the learned potential PET-MAD, 7 runs (229 to 231 atoms): 166 to 975 s each on 16 vCPUs (AMD EPYC, Intel Xeon).", "r²SCAN single point with a search for lower states in our DFT code, 7 runs (229 to 231 atoms): 100 to 168 s each on 16 vCPUs (AMD EPYC, Intel Xeon).", "r²SCAN rough single points on the proposed forms in our DFT code, 24 runs (229 to 231 atoms): 43 to 234 s each on 16 vCPUs (AMD EPYC, AMD EPYC 9755, Intel Xeon, Intel Xeon 6975P-C, Intel Xeon Platinum 8259CL).", "relaxations with a learned potential, and not DFT, 9 runs (229 to 231 atoms): 7 to 28 s each on one shared H100.", "HSE06 relaxation in our DFT code (230 atoms): 186 s on 16 vCPUs (AMD EPYC).", "HSE06 single point with a search for lower states in our DFT code, 3 runs (229 to 231 atoms): 371 to 1,550 s each on 32 vCPUs (AMD EPYC, Intel Xeon).", "HSE06 relaxation in our DFT code, 8 runs (229 to 231 atoms): 12 to 23 s each on one H200.", "HISS single point with a search for lower states in our DFT code, 3 runs (229 to 231 atoms): 462 to 1,307 s each on 32 vCPUs (AMD EPYC, Intel Xeon).", "TASK single point with a search for lower states in our DFT code, 2 runs (229 to 230 atoms): 94 to 128 s each on 16 vCPUs (AMD EPYC).", "HSE06 single point with a search for lower states in our DFT code, 3 runs (231 atoms): 26 to 43 s each on one H200."]}